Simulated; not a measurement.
{"formula": "ReTeS", "space_group": "F-43m", "property": "lattice thermal conductivity", "of": {"temperature_K": 600}, "method": {"name": "the phonons' Boltzmann equation with three-phonon, four-phonon and isotope scattering, and wave-like tunnelling between branches, on forces from r²SCAN", "program": "The DFT code, phono3py 4.13 and FourPhonon 1.3, with our own scripts for the force constants", "known_error": "In our test of r²SCAN near 300 K on 44 crystals that are bonded in three dimensions, it lay typically 13% above single crystals' measured values and 50% above polycrystals', and one in ten was off by a factor of 2."}, "notes": ["The conductivity is a mean over directions, for the perfect lattice as it is at 0 K, whether or not that survives to this temperature.", "The force constants were fitted to the forces in 62 randomly displaced supercells, without the long-range forces of Born charges, for which the crystal's gap in r²SCAN is too narrow.", "The strongest bonds set the cubic forces' share, which says little of a loosely held atom.", "The carriers' medians are weighted by the heat that each mode carries, and that of the free path needn't be the product of the other two. These medians follow whichever modes still carry the heat, so more scattering can raise them.", "Branches are counted from the lowest at each wavevector.", "The phonons' mesh has 729 wavevectors, and a listed mode's share of the heat is that of all its equivalent wavevectors together. The modes nearest Γ also stand for the longer waves that the mesh misses, so their shares, and those of the lowest frequencies, depend on the mesh.", "Tunnelling between branches is in the conductivity, and is left out of the shares of the heat and of the medians.", "The grains' walls are taken to scatter every phonon.", "Wavevectors q are in the reciprocal axes of the conventional cell.", "The values leave out spin–orbit coupling.", "The remaining notes are on the crystal's structure and ground state.", "With spin–orbit coupling a gap in r²SCAN is usually too narrow, so it needn't be nearer the real one than the gap without."], "caution": "The crystal's structure or ground state is in some doubt; see the notes after the results.", "structure": {"cell": {"a": 10.136}, "sites": [["Re", "16e", 0.0973, 0.0973, 0.0973], ["Te", "16e", 0.3723, 0.3723, 0.3723], ["S", "16e", 0.8716, 0.8716, 0.8716]], "relaxed_in": "r²SCAN", "starting_structure": "a measured one from the Crystallography Open Database"}, "values": {"conductivity_W_per_m_K": 6.2, "isotopically_pure_conductivity_W_per_m_K": 6.3, "conductivity_in_100_nm_grains_W_per_m_K": 3.7, "frequency_below_which_heat_is_carried_in_100_nm_grains_cm-1": {"50%": 57, "90%": 112}, "percent_of_heat_by_the_lowest_three_branches_in_100_nm_grains": 79, "lattice_thermal_diffusivity_mm2_per_s": 3.3, "isochoric_heat_capacity_MJ_per_m3_K": 1.86, "heat_carriers": {"median_free_path_nm": 58, "median_speed_km_per_s": 2.2, "median_lifetime_ps": 25, "percent_of_heat_capacity_that_carries_half_the_heat": 1.7}, "frequency_below_which_heat_is_carried_cm-1": {"50%": 50, "90%": 97}, "percent_of_heat_by_frequency_cm-1": {"0 to 20": 9, "20 to 40": 25, "40 to 60": 33, "60 to 80": 18, "80 to 100": 5, "100 to 120": 5, "over 120": 4}, "percent_of_heat_by_branch": {"1": 27, "2": 31, "3": 28, "4": 1, "5": 2, "6": 3, "7 to 36": 8}, "modes_that_carry_the_most_heat": [{"branch": 3, "at": "q = (2/9, 0, 0)", "equivalent_wavevectors": 6, "frequency_cm-1": 28, "speed_km_per_s": 3.7, "lifetime_ps": 94, "percent_of_heat": 4.8}, {"branch": 3, "at": "q = (1/3, 1/9, 1/9)", "equivalent_wavevectors": 24, "frequency_cm-1": 47, "speed_km_per_s": 3.5, "lifetime_ps": 28, "percent_of_heat": 3.8}, {"branch": 3, "at": "q = (1/9, 1/9, 1/9)", "equivalent_wavevectors": 8, "frequency_cm-1": 26, "speed_km_per_s": 4.0, "lifetime_ps": 42, "percent_of_heat": 3.5}, {"branch": 3, "at": "q = (2/9, 2/9, 0)", "equivalent_wavevectors": 12, "frequency_cm-1": 41, "speed_km_per_s": 3.6, "lifetime_ps": 40, "percent_of_heat": 3.2}, {"branch": 1, "at": "q = (1/9, 1/9, 1/9)", "equivalent_wavevectors": 8, "frequency_cm-1": 14, "speed_km_per_s": 2.2, "lifetime_ps": 130, "percent_of_heat": 3.2}, {"branch": 2, "at": "q = (1/9, 1/9, 1/9)", "equivalent_wavevectors": 8, "frequency_cm-1": 14, "speed_km_per_s": 2.2, "lifetime_ps": 130, "percent_of_heat": 3.2}, {"branch": 1, "at": "q = (1/3, 1/9, 1/9)", "equivalent_wavevectors": 24, "frequency_cm-1": 28, "speed_km_per_s": 2.4, "lifetime_ps": 35, "percent_of_heat": 2.3}, {"branch": 3, "at": "q = (1/3, 1/3, 1/9)", "equivalent_wavevectors": 24, "frequency_cm-1": 60, "speed_km_per_s": 3.1, "lifetime_ps": 22, "percent_of_heat": 2.2}], "heat_capacity_weighted_anharmonic_linewidth_percent_of_frequency": 0.7, "cubic_forces_at_classical_thermal_displacements_percent_of_harmonic": 18, "four_phonon_percent_of_heat_carrying_phonons_scattering": 4, "tunnelling_percent_of_conductivity": 1}, "ground_state": {"method": "r²SCAN", "program": "dft", "energy_above_hull_meV_per_atom": 0, "magnetic_order": "none"}, "notes_on_the_results": {"notes": ["The conductivity would be 4% higher without four-phonon scattering, and 2% lower in the relaxation-time approximation.", "Our own correction for the longest sound waves, which phono3py's mesh samples poorly, gives 10% of the conductivity.", "By the fitted force constants, the lowest optical mode at Γ is 92 cm⁻¹, with 52% of its kinetic energy on Re, 34% on Te and 14% on S; and the lowest mode of the waves that double the cell, at L, is 49 cm⁻¹, moving the atoms mostly across the wavevector, with 54% of its kinetic energy on Re, 36% on Te and 10% on S. A mode can be low because its atoms are heavy, so these shares needn't show which atom is held most loosely.", "A separate calculation of its harmonic spectrum, by frozen waves, found no imaginary mode at its own wavevectors.", "The remaining notes are on the crystal's structure and ground state.", "In r²SCAN, a gap as narrow as this crystal's is often half the real one, or less."]}, "run_times": {"this_property": ["Drawing of randomly displaced supercells: 1 s on 4 vCPUs (Intel Xeon).", "r²SCAN single point, 66 runs: from 16 s (36 atoms, 24 k-points) to 65 s (60 atoms, 36 k-points) on 16 vCPUs, summing to 32 min.", "phono3py and FourPhonon, phonon Boltzmann transport with three-phonon scattering and randomly sampled four-phonon processes, after a fit of force constants to given forces (12 atoms, 729 three-phonon q-points): 55 s on 16 vCPUs (AMD EPYC).", "Together these used 8.7 vCPU-hours."]}}